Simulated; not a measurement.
{"formula": "Gd3ONSe2", "space_group": "C2/m", "property": "vacancy", "of": {"defect": "Se vacancy", "site": ["Se", "4i", 0.2124, 0, 0.1504], "charge": 0}, "method": {"name": "r²SCAN supercell, relaxed in a fixed cell", "program": "dft", "known_error": "In 25 pure metals the vacancy's energy was 0.3 eV from the measured one on average and up to 1.1 eV off, and five vacancies other than O's in compounds with a gap were 0.2 to 1.1 eV too low; no alloy or metallic compound was checked, and of magnetic compounds only two oxides, whose O vacancies were 0.3 and 0.9 eV too high."}, "notes": ["It is in an antiferromagnetic supercell of 140 atoms that repeats every 12.6 Å.", "In the compound the chemical potential of Se is at most its element's, and wherever it is lower, the vacancy costs less by as much.", "Only the neutral defect was calculated, though in a crystal with a gap a charged one may cost less.", "An element's sites are numbered in the order in which the structure lists them.", "The remaining notes are on the crystal's structure and ground state.", "The gap in r²SCAN is typically 20 to 30% too narrow, by our tests.", "r²SCAN can choose the wrong magnetic order, or give one to a crystal that really has none."], "caution": "The crystal's structure or ground state is in some doubt; see the notes after the results.", "structure": {"cell": {"a": 15.625, "b": 3.953, "c": 9.8, "beta": 97.49}, "sites": [["Gd", "4i", 0.0448, 0, 0.2611], ["Gd", "4i", 0.1963, 0, 0.6745], ["Gd", "4i", 0.3912, 0, 0.054], ["O", "4i", 0.4647, 0, 0.8608], ["N", "4i", 0.0972, 0, 0.8115], ["Se", "4i", 0.2124, 0, 0.1504], ["Se", "4i", 0.3714, 0, 0.5267]], "relaxed_in": "r²SCAN", "starting_structure": "a calculated one from the Materials Project"}, "values": {"formation_energy_with_its_atom_put_in_its_element_eV": 4.66, "the_same_with_no_atom_moved_eV": 4.73, "element_as": "trigonal Se (space group P3_121)", "change_of_net_moment_muB": 0.0}, "ground_state": {"method": "r²SCAN", "program": "dft", "energy_above_hull_meV_per_atom": 1, "magnetic_order": "antiferromagnetic", "kind_of_order_is_decided_in_this_method": false}, "notes_on_the_results": {"notes": ["Of the sites that DFT relaxed, the cheapest is Se1.", "Relaxing moves the nearest atoms: 6 Gd by 0.03 Å inwards on average; 2 O by 0.03 Å inwards.", "The crystal's gap in r²SCAN is 2.23 eV, and the vacancy leaves 2.0 electrons in it, about 1.7 eV above the valence band.", "A learned potential (PET-OMat) gave DFT its first guesses, and found no other low minimum by pushing the atoms around this vacancy. Also relaxed: Se2 from the undistorted crystal, 0.13 eV higher (its largest move is Se's 0.07 Å and its highest filled level lies about 1.8 eV above the valence band); Se2 from its first guess, 0.21 eV higher (its largest move is Se's 0.88 Å and its highest filled level lies about 2.2 eV above the valence band).", "The remaining notes are on the crystal's structure and ground state.", "The magnetic order is undecided, since the lowest states are too close to rank with confidence."]}, "run_times": {"this_property": ["The learned potential PET-OMat, relaxations of a supercell with a vacancy (139 atoms, 2 defect positions): 60 s on 16 vCPUs (Intel Xeon).", "r²SCAN relaxation in a fixed cell, 4 runs (3 k-points, spin-polarised): from 2.9 min (140 atoms, 4 steps) to 6.5 min (139 atoms, 7 steps) on 16 vCPUs (AMD EPYC), summing to 18 min.", "r²SCAN single point, 7 runs (spin-polarised): from 10 s (28 atoms, 15 k-points) to 7.0 min (139 atoms, 9 k-points) on 16 vCPUs (AMD EPYC), summing to 24 min.", "Together these used 11 vCPU-hours.", "Its runs, timed or not, include those on the perfect crystal, but not any shared ones behind its element's energy."]}}